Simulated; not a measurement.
{"formula": "EuAgW2O8", "space_group": "C2/m", "property": "electric field gradients and quadrupole couplings", "method": {"name": "r²SCAN", "program": "dft", "known_error": "In our tests on 74 crystals, none a known magnet or with a U, 83 quadrupole couplings lay typically 10% from the measured ones, but small ones can be far off, and in four salts with nearly degenerate d orbitals Fe's Mössbauer splittings were mostly 1.6 to 3 times too large."}, "notes": ["The gradients are for atoms at rest. Vzz is the tensor's principal value of largest size. A coupling is the size of eQVzz/h, for the isotope's tabulated quadrupole moment Q (Stone, IAEA, INDC(NDS)-0833, 2021). A site's number counts its element's sites in the structure's order.", "Spin–orbit coupling is left out, which can move the gradients at and beside Eu and W. In our tests it moved some heavy elements' by next to nothing, and Bi's in Bi₂Se₃ by over half.", "We haven't compared a gradient at W1 and W2 with measurement, so the known error doesn't cover it.", "The gradients are those of the magnetic state, whose order, uneven filling of the orbitals or slight distortion can give a site a gradient or an asymmetry that the structure's symmetry forbids. Where it makes a site's atoms differ, the largest is given. An NQR line leaves out the hyperfine field of that order, which would split it.", "The remaining notes are on the crystal's structure and ground state.", "r²SCAN puts Eu's filled 4f levels too high, which narrows the gap of a compound of divalent Eu or closes it, and its volume can be 5% too small. It also binds trivalent Eu too weakly, by about 0.6 eV for each Eu atom beyond its usual error, in our test against measurement.", "Beside the open 4f shell of trivalent Ce, Eu or Yb, the gap in r²SCAN usually opens at the 4f levels, and was 4 to 8 times too narrow in our tests on five oxides.", "r²SCAN can choose the wrong magnetic order, or give one to a crystal that really has none."], "caution": "Some of these results are doubtful; see the notes after them.", "structure": {"cell": {"a": 10.026, "b": 10.796, "c": 7.297, "beta": 127.41}, "sites": [["Ag", "4i", 0.1884, 0, 0.5127], ["Eu", "4g", 0, 0.1925, 0], ["W", "4h", 0, 0.3326, 0.5], ["W", "4i", 0.2954, 0, 0.0331], ["O", "4i", 0.0636, 0, 0.8697], ["O", "4i", 0.4783, 0, 0.6617], ["O", "8j", 0.0507, 0.2326, 0.3588], ["O", "8j", 0.1721, 0.372, 0.0882], ["O", "8j", 0.2215, 0.3759, 0.7516]], "relaxed_in": "r²SCAN", "starting_structure": "a calculated one from the Materials Project"}, "values": {"sites": {"Ag": {"Vzz_1e21_V_per_m2": -7.16, "asymmetry": 0.3}, "Eu": {"Vzz_1e21_V_per_m2": null}, "W1": {"Vzz_1e21_V_per_m2": -24.5, "asymmetry": 0.83}, "W2": {"Vzz_1e21_V_per_m2": 16.2, "asymmetry": 0.3}, "O1": {"Vzz_1e21_V_per_m2": 3.7, "asymmetry": 0.52, "Vzz_axis": "at 25° to its shortest bond (to W)", "isotope": "17O", "quadrupole_coupling_size_MHz": 2.29, "highest_NQR_line_MHz": 0.656}, "O2": {"Vzz_1e21_V_per_m2": -2.51, "asymmetry": 0.7, "Vzz_axis": "at 83° to its shortest bond (to W)", "isotope": "17O", "quadrupole_coupling_size_MHz": 1.55, "highest_NQR_line_MHz": 0.431}, "O3": {"Vzz_1e21_V_per_m2": -0.9, "asymmetry": 0.55, "Vzz_axis": "at 62° to its shortest bond (to W)", "isotope": "17O", "quadrupole_coupling_size_MHz": 0.557, "highest_NQR_line_MHz": 0.159}, "O4": {"Vzz_1e21_V_per_m2": 2.37, "asymmetry": 0.41, "Vzz_axis": "at 89° to its shortest bond (to W)", "isotope": "17O", "quadrupole_coupling_size_MHz": 1.46, "highest_NQR_line_MHz": 0.426}, "O5": {"Vzz_1e21_V_per_m2": -3.47, "asymmetry": 0.57, "Vzz_axis": "at 72° to its shortest bond (to W)", "isotope": "17O", "quadrupole_coupling_size_MHz": 2.15, "highest_NQR_line_MHz": 0.611}}}, "ground_state": {"method": "r²SCAN", "program": "dft", "energy_above_hull_meV_per_atom": 0, "magnetic_order": "ferromagnetic", "kind_of_order_is_decided_in_this_method": false}, "notes_on_the_results": {"notes": ["In 10²¹ V/m², Vzz comes out as −7.58 (asymmetry 0.55) at Eu. That isn't given as a value, since the f shell isn't half full, and this calculation can't be relied on for which of its orbitals are filled.", "By Löwdin's projections, O1's p orbital along the axis of Vzz holds 1.57 electrons, and the two across it 1.67 each on average; O2's p orbital along the axis of Vzz holds 1.72 electrons, and the two across it 1.65 each on average; O5's p orbital along the axis of Vzz holds 1.71 electrons, and the two across it 1.62 each on average. These counts move charge from anions to cations, so they compare only between sites with like neighbours, and to about 0.03 electron. In our tests an imbalance of under 0.2 electron followed the gradient poorly.", "Where the asymmetry is near 1, Vzz's sign and axis say little.", "The remaining notes are on the crystal's structure and ground state.", "Its Eu has a moment of about 6 μB, which marks it as trivalent, or nearly so. The real trivalent ion has no moment in its ground state, since its orbital moment, which is left out here, cancels its spin. r²SCAN also puts its one empty majority-spin 4f level at or just above the Fermi level, which closes any real gap or makes it far too narrow.", "The magnetic order is undecided, since the lowest states are too close to rank with confidence.", "The gap depends on the order: in r²SCAN and on the same k-points, another state, with opposed spins and no net moment, has a gap that is 0.06 eV wider."]}, "run_times": {"this_property": ["r²SCAN single point with electric field gradients (24 atoms, 5×5×5 k-mesh, spin-polarised): 33 s on 16 vCPUs (AMD EPYC).", "r²SCAN single point (24 atoms, 5×5×5 k-mesh, spin-polarised): 2.3 min on 16 vCPUs (Intel Xeon).", "Together these used 45 vCPU-minutes."]}}